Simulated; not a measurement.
{"formula": "Zr2PdC", "space_group": "Cmcm", "property": "plasma frequency and Fermi velocity", "method": {"name": "r²SCAN", "program": "The DFT code and BoltzTraP2 26.3.1", "known_error": "In our tests on 28 metals, its plasma frequencies missed the measured ones by 13% in the median and were mostly too high, most of all in the magnets Fe and FeSn, at 1.7 and 2.6 times the measured."}, "notes": ["BoltzTraP2 interpolated the bands from 5015 irreducible k-points. The sums over the Fermi surface are at 300 K, without spin–orbit coupling. The plasma frequency is Drude's, unscreened. All electrons are taken to have one mean free path λ, which isn't calculated. Correlations that make electrons heavier are left out."], "structure": {"cell": {"a": 3.271, "b": 16.613, "c": 4.725}, "sites": [["Zr", "4c", 0, 0.0971, 0.25], ["Zr", "4c", 0, 0.2914, 0.25], ["Pd", "4c", 0, 0.4572, 0.25], ["C", "4c", 0, 0.695, 0.25]], "relaxed_in": "r²SCAN", "starting_structure": "a calculated one from the Alexandria database"}, "values": {"plasma_frequency_eV": 2.79, "rms_fermi_velocity_1e5_m_per_s": 2.94, "resistivity_times_mean_free_path_1e-16_ohm_m2": 21.3, "lowest_plasma_frequency_eV": 2.01, "highest_plasma_frequency_eV": 3.79, "resistivity_times_mean_free_path_along_best_axis_1e-16_ohm_m2": 13.0, "resistivity_times_mean_free_path_along_worst_axis_1e-16_ohm_m2": 33.1}, "ground_state": {"method": "r²SCAN", "program": "dft", "energy_above_hull_meV_per_atom": 54, "magnetic_order": "none"}, "notes_on_the_results": {"notes": ["The plasma frequency is 3.79 eV along a, 2.24 along b and 2.01 along c, with a root mean square of 2.79. On their own k-mesh, these sums have 0.55 states per eV and atom at the Fermi level.", "The resistivity times λ is 13.0 × 10⁻¹⁶ Ω m² along a, 30.0 along b and 33.1 along c, with a harmonic mean of 21.3."]}, "run_times": {"this_property": ["r²SCAN single point with band energies (8 atoms, 336 k-points, bands at 108 k-points): 17 s on 4 vCPUs (AMD EPYC).", "r²SCAN single point with band energies, 11 runs (8 atoms, 336 k-points): from 9 s (bands at 275 k-points) to 20 s (bands at 1,672 k-points) on 16 vCPUs (AMD EPYC), summing to 2.6 min.", "BoltzTraP2, band interpolation and Boltzmann transport, 4 runs (8 atoms, 5 bands): from 4 s (108 irreducible k-points) to 20 s (1,850 irreducible k-points) on 4 vCPUs (Intel Xeon), summing to 33 s.", "BoltzTraP2, band interpolation and Boltzmann transport (8 atoms, 5 bands, 5,015 irreducible k-points): 1.7 min on 32 vCPUs (AMD EPYC).", "Together these used 99 vCPU-minutes."]}}